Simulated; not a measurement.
{"formula": "Sc3S2", "space_group": "R-3m", "property": "magnetic moments under pressure", "method": {"name": "r²SCAN, from cells of slightly less and more volume with the shape and atoms relaxed, at 0 K", "program": "dft", "known_error": "In our tests of r²SCAN on three strongly magnetic metals, the net moment's fall with pressure was within 12% of the measured one in two of them, but three times too small in YFe₂, and in 29 crystals whose d ln m/d ln V was 1 or more, another meta-GGA found no magnetic order in half, and typically differed by a factor of two in the rest."}, "notes": ["Those differ slightly, which adds to the error of any difference between the runs, and can by itself fail a check."], "caution": "Some of these results are doubtful; see the notes after them.", "values": {"log_moment_slope_with_log_volume": null, "hydrostatic_bulk_modulus_GPa": 87.1}, "structure": {"cell": {"a": 3.587, "c": 26.326}, "sites": [["Sc", "3a", 0, 0, 0], ["Sc", "6c", 0, 0, 0.2157], ["S", "6c", 0, 0, 0.392]], "relaxed_in": "r²SCAN", "starting_structure": "a calculated one from the Alexandria database"}, "ground_state": {"method": "r²SCAN", "program": "dft", "energy_above_hull_meV_per_atom": 8, "magnetic_order": "ferromagnetic"}, "notes_on_the_results": {"notes": ["With 2% less and more volume (steps of 0.02 in ln V), and the shape and atoms relaxed, in the same magnetic order, the pressure changes by +1.79 and −1.69 GPa, which is a bulk modulus of 87.1 GPa. Each 1% of volume changes a by 0.35% and c by 0.30%.", "The integral of the spin density's size, which is 0.20 μB per atom, changes by +16.36% when squeezed and by +0.37% when stretched. Those make no single slope, as where the spin state changes. The squeezed side alone gives a d ln m/d ln V of −8.18 and the stretched side 0.19, and neither counts as a result.", "The remaining notes are on the crystal's structure and ground state.", "DFT often gives a metal weak moments that the real one lacks, so this one's may not be real."]}, "run_times": {"this_property": ["r²SCAN relaxation in a fixed cell, 8 runs (10 atoms, 484 k-points, spin-polarised): from 72 s (5 steps) to 8.0 min (6 steps) on 16 vCPUs (AMD EPYC), summing to 18 min.", "r²SCAN relaxation in a fixed cell, with its SCF unconverged (10 atoms, 484 k-points, spin-polarised, 3 steps): 2.2 min on 16 vCPUs (AMD EPYC).", "r²SCAN relaxation in a fixed cell, 2 runs (10 atoms, 484 k-points, spin-polarised, 4 steps): 35 to 37 s each on 16 vCPUs (AMD EPYC).", "Together these used 5.8 vCPU-hours."]}}